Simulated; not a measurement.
{"material": "GaN/In₀.₀₆₂₅Al₀.₁₈₇₅Ga₀.₇₅N on GaN(0001)", "family": "junctions of wurtzite nitrides and oxides", "design": {"substrate": "GaN", "face": "0001", "first": "GaN", "second": "In0.0625Al0.1875Ga0.75N"}, "junction": "GaN/In₀.₀₆₂₅Al₀.₁₈₇₅Ga₀.₇₅N on GaN(0001)", "substrate": "GaN", "face": "0001", "method": "VASP. Each layer is strained to the substrate's lattice and relaxed in r²SCAN+rVV10. Its band edges are HSE06's, plus the shift that spin–orbit coupling gives the valence edge in r²SCAN. A superlattice of the two, relaxed in r²SCAN, lines them up. An alloy's conduction edge is the centre of its lowest unfolded valley.", "check_against_measurements": {"summary": "Against ten measured wurtzite junctions, all with GaN or ZnO as one side, changes in the barrier for holes were worse than predicting none. That comes from ScAlN on GaN, which missed a second-hand value (Jin et al., 2020, as quoted by Lonergan et al., 2026) by 0.79 eV. Our DFT code gives the same barrier within 0.01, and the cause is unchecked. Scandium was left out of these rules after that was seen. The other nine missed by 0.07 on average, where their measured barriers average only 0.11 and none is over 0.25, so they miss the bar too. Of four barriers for electrons, two came out at about half the measured value, and one at over twice it. Larger barriers are unchecked, and the gaps weren't scored.", "properties": {"barrier for electrons": {"bar": "missed, with only four measured junctions against the six needed, which were 0.18 eV off on barriers that average 0.33", "least_change_taken_as_resolved": "0.35 eV"}, "barrier for holes": {"bar": "missed, with an error in a change of 0.25 eV, or 0.09 without one junction with scandium, where predicting no change has 0.17 and the bar is half of that", "least_change_taken_as_resolved": "0.35 eV"}}, "failed": {"barrier for holes, counting one junction with scandium, which was then left out of the family": "an error in a change of 0.25 eV, against a bar of 0.09 and 0.17 for predicting no change"}}, "limits": "The atoms are at rest and the interfaces abrupt. Each layer is taken as coherent and uniform, whether or not it could be grown so. This method's gaps are mostly too small, by up to about 0.3 eV in cubic III–V compounds, 0.5 in cubic II–VI ones and 0.9 in ZnO, so it can close a narrow gap that is really open. On this polar face the layers' polarisation gives them fields. The barriers are the steps at the interfaces, without those. An alloy's small cell can split its top valence bands without any strain, which lifts its valence edge. The small cell also mixes the valleys, so the conduction edge can lie 0.3 eV above the cell's lowest level, and is then uncertain by about 0.1. The line-up is the mean over two cuts of the alloy's cell, of which the first is shown.", "definition": "A barrier is the step in energy that a carrier meets in passing from the first layer into the second, as the mean of the superlattice's two interfaces. For electrons it is the second layer's conduction edge less the first's, and for holes the first layer's valence edge less the second's.", "barriers_eV": {"HSE06": {"electrons": 0.048, "holes": 0.037}, "HSE06 with spin–orbit coupling": {"electrons": 0.048, "holes": 0.043}}, "alignment_as_calculated": "of type I, with both carriers in the first layer, though its smaller barrier is near enough to zero for the method's error to change the type", "fields_along_0001_in_the_superlattices_layers_MV_per_cm": [-0.2, 0.1], "first_layer": {"material": "GaN", "cell": "four atoms", "unstrained_a_by_Vegards_law_A": 3.182, "mean_strain_in_plane_percent": 0.0, "strain_along_growth_axis_percent": -0.0, "mean_tensile_stress_in_plane_GPa": 0.0, "mean_bond_lengths_A": {"Ga–N": 1.947}, "band_gap_eV": {"HSE06": 3.224, "HSE06 with spin–orbit coupling": 3.223}, "HSE06_valleys_above_conduction_edge_eV": {"Γ": [-0.0], "U": [2.18, 2.18, 2.18], "K": [3.11], "M": [3.15, 3.15, 3.15]}, "r2SCAN_splitting_of_top_two_valence_bands_eV": 0.004, "structure_before_relaxing": {"cell_A": [[3.182, 0.0, 0.0], [-1.591, 2.756, 0.0], [0.0, 0.0, 5.181]], "symbols": ["Ga", "N", "Ga", "N"], "positions_A": [[0.0, 1.837, 1.295], [0.0, 1.837, 3.238], [1.591, 0.919, 3.886], [1.591, 0.919, 0.648]]}, "structure_after_relaxing": {"cell_A": [[3.182, 0.0, 0.0], [-1.591, 2.756, 0.0], [0.0, 0.0, 5.181]], "symbols": ["Ga", "N", "Ga", "N"], "positions_A": [[0.0, 1.837, 1.291], [0.0, 1.837, 3.243], [1.591, 0.919, 3.881], [1.591, 0.919, 0.652]]}}, "second_layer": {"material": "In0.0625Al0.1875Ga0.75N", "cell": "one special quasirandom structure of 32 atoms", "unstrained_a_by_Vegards_law_A": 3.189, "mean_strain_in_plane_percent": -0.22, "strain_along_growth_axis_percent": 0.2, "mean_tensile_stress_in_plane_GPa": -0.9, "mean_bond_lengths_A": {"Al–N": 1.898, "Ga–N": 1.949, "In–N": 2.091}, "band_gap_eV": {"HSE06": 3.309, "HSE06 with spin–orbit coupling": 3.314}, "HSE06_valleys_above_conduction_edge_eV": {"Γ": [0.0], "U": [2.06, 2.03, 2.05], "K": [2.84], "M": [2.95, 2.95, 2.98]}, "r2SCAN_splitting_of_top_two_valence_bands_by_strain_and_the_cells_low_symmetry_eV": 0.058, "structure_before_relaxing": {"cell_A": [[6.364, 0.0, 0.0], [-3.182, 5.511, 0.0], [0.0, 0.0, 10.364]], "symbols": ["In", "N", "Ga", "N", "Ga", "N", "Ga", "N", "Ga", "N", "Ga", "N", "Al", "N", "Ga", "N", "Al", "N", "Ga", "N", "Ga", "N", "Ga", "N", "Ga", "N", "Al", "N", "Ga", "N", "Ga", "N"], "positions_A": [[0.0, 1.837, 1.295], [0.0, 1.837, 3.239], [1.591, 0.919, 3.886], [1.591, 0.919, 0.648], [0.0, 1.837, 6.477], [0.0, 1.837, 8.42], [1.591, 0.919, 9.068], [1.591, 0.919, 5.83], [-1.591, 4.593, 1.295], [-1.591, 4.593, 3.239], [0.0, 3.674, 3.886], [0.0, 3.674, 0.648], [-1.591, 4.593, 6.477], [-1.591, 4.593, 8.42], [0.0, 3.674, 9.068], [0.0, 3.674, 5.83], [3.182, 1.837, 1.295], [3.182, 1.837, 3.239], [4.773, 0.919, 3.886], [4.773, 0.919, 0.648], [3.182, 1.837, 6.477], [3.182, 1.837, 8.42], [4.773, 0.919, 9.068], [4.773, 0.919, 5.83], [1.591, 4.593, 1.295], [1.591, 4.593, 3.239], [3.182, 3.674, 3.886], [3.182, 3.674, 0.648], [1.591, 4.593, 6.477], [1.591, 4.593, 8.42], [3.182, 3.674, 9.068], [3.182, 3.674, 5.83]]}, "structure_after_relaxing": {"cell_A": [[6.364, 0.0, 0.0], [-3.182, 5.511, 0.0], [0.0, 0.0, 10.371]], "symbols": ["In", "N", "Ga", "N", "Ga", "N", "Ga", "N", "Ga", "N", "Ga", "N", "Al", "N", "Ga", "N", "Al", "N", "Ga", "N", "Ga", "N", "Ga", "N", "Ga", "N", "Al", "N", "Ga", "N", "Ga", "N"], "positions_A": [[0.004, 1.839, 1.306], [0.004, 1.841, 3.417], [1.613, 0.911, 3.927], [1.722, 0.882, 0.611], [0.001, 1.834, 6.477], [-0.002, 1.832, 8.444], [1.608, 0.901, 9.039], [1.602, 0.875, 5.877], [-1.586, 4.598, 1.294], [-1.622, 4.576, 3.261], [-0.002, 3.697, 3.938], [-0.003, 3.79, 0.584], [-1.604, 4.587, 6.465], [-1.61, 4.585, 8.357], [-0.008, 3.696, 9.023], [-0.033, 3.703, 5.888], [3.18, 1.828, 1.288], [3.179, 1.876, 3.209], [4.751, 0.914, 3.913], [4.644, 0.885, 0.623], [3.182, 1.852, 6.471], [3.181, 1.849, 8.409], [4.753, 0.909, 9.053], [4.763, 0.914, 5.855], [1.585, 4.596, 1.292], [1.622, 4.573, 3.267], [3.185, 3.67, 3.87], [3.184, 3.633, 0.672], [1.608, 4.585, 6.47], [1.606, 4.587, 8.414], [3.187, 3.672, 9.076], [3.22, 3.692, 5.779]]}}, "superlattice_before_relaxing": {"cell_A": [[6.364, 0.0, 0.0], [-3.182, 5.511, 0.0], [0.0, 0.0, 31.099]], "symbols": ["Ga", "N", "Ga", "N", "Ga", "N", "Ga", "N", "Ga", "N", "Ga", "N", "Ga", "N", "Ga", "N", "Ga", "N", "Ga", "N", "Ga", "N", "Ga", "N", "Ga", "N", "Ga", "N", "Ga", "N", "Ga", "N", "Ga", "N", "Ga", "N", "Ga", "N", "Ga", "N", "Ga", "N", "Ga", "N", "Ga", "N", "Ga", "N", "In", "N", "Ga", "N", "Ga", "N", "Ga", "N", "Ga", "N", "Ga", "N", "Al", "N", "Ga", "N", "Al", "N", "Ga", "N", "Ga", "N", "Ga", "N", "Ga", "N", "Al", "N", "Ga", "N", "Ga", "N", "In", "N", "Ga", "N", "Ga", "N", "Ga", "N", "Al", "N", "Ga", "N", "Ga", "N", "Al", "N"], "positions_A": [[0.0, 1.837, 1.291], [-0.0, 1.837, 3.243], [1.591, 0.919, 3.881], [1.591, 0.919, 0.652], [0.0, 1.837, 6.471], [-0.0, 1.837, 8.423], [1.591, 0.919, 9.062], [1.591, 0.919, 5.833], [0.0, 1.837, 11.652], [-0.0, 1.837, 13.604], [1.591, 0.919, 14.243], [1.591, 0.919, 11.014], [-1.591, 4.593, 1.291], [-1.591, 4.593, 3.243], [-0.0, 3.674, 3.881], [0.0, 3.674, 0.652], [-1.591, 4.593, 6.471], [-1.591, 4.593, 8.423], [-0.0, 3.674, 9.062], [0.0, 3.674, 5.833], [-1.591, 4.593, 11.652], [-1.591, 4.593, 13.604], [-0.0, 3.674, 14.243], [0.0, 3.674, 11.014], [3.182, 1.837, 1.291], [3.182, 1.837, 3.243], [4.773, 0.919, 3.881], [4.773, 0.919, 0.652], [3.182, 1.837, 6.471], [3.182, 1.837, 8.423], [4.773, 0.919, 9.062], [4.773, 0.919, 5.833], [3.182, 1.837, 11.652], [3.182, 1.837, 13.604], [4.773, 0.919, 14.243], [4.773, 0.919, 11.014], [1.591, 4.593, 1.291], [1.591, 4.593, 3.243], [3.182, 3.674, 3.881], [3.182, 3.674, 0.652], [1.591, 4.593, 6.471], [1.591, 4.593, 8.423], [3.182, 3.674, 9.062], [3.182, 3.674, 5.833], [1.591, 4.593, 11.652], [1.591, 4.593, 13.604], [3.182, 3.674, 14.243], [3.182, 3.674, 11.014], [0.004, 1.839, 16.848], [0.004, 1.841, 18.96], [1.613, 0.911, 19.469], [1.722, 0.882, 16.153], [0.001, 1.834, 22.02], [-0.002, 1.832, 23.986], [1.608, 0.901, 24.582], [1.602, 0.875, 21.42], [-1.586, 4.598, 16.836], [-1.622, 4.576, 18.804], [-0.002, 3.697, 19.481], [-0.003, 3.79, 16.127], [-1.604, 4.587, 22.007], [-1.61, 4.585, 23.9], [-0.008, 3.696, 24.565], [-0.033, 3.703, 21.43], [3.18, 1.828, 16.83], [3.179, 1.876, 18.752], [4.751, 0.914, 19.456], [4.644, 0.885, 16.165], [3.182, 1.852, 22.014], [3.181, 1.849, 23.952], [4.753, 0.909, 24.595], [4.763, 0.914, 21.397], [1.585, 4.596, 16.835], [1.622, 4.573, 18.809], [3.185, 3.67, 19.413], [3.184, 3.633, 16.215], [1.608, 4.585, 22.012], [1.606, 4.587, 23.957], [3.187, 3.672, 24.618], [3.22, 3.692, 21.321], [0.004, 1.839, 27.22], [0.004, 1.841, 29.331], [1.613, 0.911, 29.84], [1.722, 0.882, 26.524], [-1.586, 4.598, 27.207], [-1.622, 4.576, 29.175], [-0.002, 3.697, 29.852], [-0.003, 3.79, 26.498], [3.18, 1.828, 27.202], [3.179, 1.876, 29.123], [4.751, 0.914, 29.827], [4.644, 0.885, 26.537], [1.585, 4.596, 27.206], [1.622, 4.573, 29.18], [3.185, 3.67, 29.784], [3.184, 3.633, 26.586]]}, "superlattice_after_relaxing": {"cell_A": [[6.364, 0.0, 0.0], [-3.182, 5.511, 0.0], [0.0, 0.0, 31.099]], "symbols": ["Ga", "N", "Ga", "N", "Ga", "N", "Ga", "N", "Ga", "N", "Ga", "N", "Ga", "N", "Ga", "N", "Ga", "N", "Ga", "N", "Ga", "N", "Ga", "N", "Ga", "N", "Ga", "N", "Ga", "N", "Ga", "N", "Ga", "N", "Ga", "N", "Ga", "N", "Ga", "N", "Ga", "N", "Ga", "N", "Ga", "N", "Ga", "N", "In", "N", "Ga", "N", "Ga", "N", "Ga", "N", "Ga", "N", "Ga", "N", "Al", "N", "Ga", "N", "Al", "N", "Ga", "N", "Ga", "N", "Ga", "N", "Ga", "N", "Al", "N", "Ga", "N", "Ga", "N", "In", "N", "Ga", "N", "Ga", "N", "Ga", "N", "Al", "N", "Ga", "N", "Ga", "N", "Al", "N"], "positions_A": [[-0.002, 1.836, 1.284], [-0.001, 1.835, 3.239], [1.589, 0.917, 3.878], [1.601, 0.914, 0.673], [-0.0, 1.835, 6.469], [0.001, 1.835, 8.42], [1.59, 0.916, 9.06], [1.591, 0.916, 5.831], [0.001, 1.833, 11.662], [0.001, 1.832, 13.626], [1.612, 0.91, 14.233], [1.59, 0.917, 11.012], [-1.604, 4.587, 1.293], [-1.598, 4.589, 3.244], [-0.001, 3.672, 3.876], [-0.001, 3.685, 0.68], [-1.589, 4.591, 6.471], [-1.588, 4.591, 8.422], [0.001, 3.67, 9.063], [-0.0, 3.672, 5.829], [-1.595, 4.589, 11.643], [-1.6, 4.589, 13.591], [0.002, 3.692, 14.218], [0.001, 3.669, 11.017], [3.181, 1.848, 1.298], [3.181, 1.842, 3.247], [4.773, 0.917, 3.879], [4.759, 0.914, 0.671], [3.182, 1.833, 6.471], [3.182, 1.833, 8.422], [4.775, 0.916, 9.06], [4.773, 0.916, 5.831], [3.183, 1.838, 11.638], [3.184, 1.843, 13.581], [4.754, 0.909, 14.235], [4.777, 0.917, 11.011], [1.601, 4.587, 1.293], [1.596, 4.589, 3.244], [3.181, 3.673, 3.893], [3.18, 3.67, 0.585], [1.589, 4.591, 6.471], [1.589, 4.591, 8.422], [3.183, 3.672, 9.053], [3.182, 3.672, 5.841], [1.598, 4.589, 11.643], [1.603, 4.589, 13.591], [3.183, 3.668, 14.251], [3.183, 3.672, 10.999], [0.003, 1.838, 16.864], [0.004, 1.843, 18.972], [1.615, 0.912, 19.475], [1.724, 0.887, 16.172], [0.002, 1.837, 22.022], [-0.001, 1.834, 23.988], [1.608, 0.903, 24.581], [1.602, 0.877, 21.424], [-1.586, 4.599, 16.843], [-1.621, 4.578, 18.81], [-0.002, 3.7, 19.487], [0.002, 3.789, 16.147], [-1.603, 4.589, 22.01], [-1.61, 4.588, 23.9], [-0.009, 3.698, 24.566], [-0.033, 3.706, 21.435], [3.182, 1.831, 16.843], [3.181, 1.879, 18.762], [4.752, 0.917, 19.465], [4.643, 0.886, 16.176], [3.182, 1.855, 22.017], [3.18, 1.852, 23.953], [4.753, 0.911, 24.593], [4.764, 0.917, 21.404], [1.589, 4.597, 16.846], [1.624, 4.576, 18.819], [3.186, 3.673, 19.42], [3.183, 3.633, 16.223], [1.609, 4.587, 22.015], [1.606, 4.588, 23.958], [3.187, 3.675, 24.617], [3.221, 3.694, 21.326], [0.002, 1.84, 27.214], [-0.002, 1.841, 29.322], [1.613, 0.915, 29.828], [1.722, 0.883, 26.523], [-1.588, 4.6, 27.206], [-1.626, 4.577, 29.176], [-0.002, 3.697, 29.838], [-0.005, 3.793, 26.498], [3.18, 1.83, 27.196], [3.179, 1.878, 29.114], [4.747, 0.915, 29.825], [4.641, 0.887, 26.532], [1.584, 4.599, 27.201], [1.621, 4.576, 29.173], [3.18, 3.669, 29.777], [3.183, 3.635, 26.584]]}, "run_times": ["r²SCAN+rVV10 relaxation of a strained layer in VASP, 2 runs (4 to 32 atoms): 84 to 1,054 s each on 16 vCPUs (AMD EPYC, Intel Xeon).", "r²SCAN and HSE06 levels of a strained layer in VASP, 2 runs (4 to 32 atoms): 319 to 2,468 s each on 16 vCPUs (AMD EPYC).", "r²SCAN levels of a strained layer, without and with spin–orbit coupling, in VASP, 2 runs (4 to 32 atoms): 88 to 617 s each on 16 vCPUs (AMD EPYC).", "r²SCAN relaxation of the superlattice in VASP, 2 runs (96 atoms): 1,317 to 1,480 s each on 60 vCPUs (AMD EPYC)."]}